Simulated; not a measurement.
{"formula": "Li2PdGa", "space_group": "F-43m", "property": "relaxed structure and formation energy", "method": {"name": "r²SCAN", "program": "dft", "known_error": "On alloys and other crystals with few anions or none in our tests, it missed measured formation enthalpies by 0.05 eV per atom and volumes by 1.5% on average. Its competing phases and elements may have used one too. Put on one zero, their energies agreed within 0.13 meV per atom in nine of ten, but about one magnetic run in fifty ended in another state."}, "notes": ["A learned potential took the relaxation's first steps, and DFT finished it. No distortion of lower symmetry was looked for, except any that an order of spins or orbitals brings, so the crystal may be unstable against one.", "The hull is built from a list of measured and predicted phases of these elements, in the same method. Most of those were relaxed by a learned potential and then loosely by DFT, which in a few left the potential's cell as it was.", "In our tests the cohesive energies of 22 transition metals missed by 0.4 eV per atom on average, and a compound carries its elements' errors in proportion.", "The states at the Fermi level are averaged over about 0.1 eV.", "A label such as Li1 counts that element's sites, in the structure's order."], "structure": {"cell": {"a": 6.045}, "sites": [["Li", "4a", 0, 0, 0], ["Li", "4c", 0.25, 0.25, 0.25], ["Pd", "4b", 0.5, 0.5, 0.5], ["Ga", "4d", 0.75, 0.75, 0.75]], "relaxed_in": "r²SCAN", "before_relaxation": {"source": "a calculated one from the Materials Project", "space_group": "F-43m", "cell": {"a": 6.031}, "sites": [["Li", "4a", 0, 0, 0], ["Li", "4c", 0.25, 0.25, 0.25], ["Pd", "4b", 0.5, 0.5, 0.5], ["Ga", "4d", 0.75, 0.75, 0.75]]}}, "values": {"formation_energy_eV_per_atom": -0.539, "energy_above_hull_meV_per_atom": 0, "cohesive_energy_eV_per_atom": 3.06, "band_gap_eV": 0.0, "states_at_fermi_level_per_eV_per_atom": 0.34, "unenhanced_sommerfeld_coefficient_mJ_per_K2_per_mol_of_atoms": 0.81, "density_g_per_cm3": 5.71, "volume_Å3_per_atom": 13.81, "magnetic_order": "none", "dimensions_of_bonding": 3, "is_polar": false, "nearest_neighbours_Å": {"Li–Ga": 2.62, "Li–Pd": 2.62}, "neighbours": {"Li1": "4 Ga at 2.62 Å, 4 Li at 2.62 Å and 6 Pd at 3.02 Å", "Li2": "4 Pd at 2.62 Å, 4 Li at 2.62 Å and 6 Ga at 3.02 Å", "Pd": "10 Li (4 at 2.62 and 6 at 3.02 Å) and 4 Ga at 2.62 Å", "Ga": "10 Li (4 at 2.62 and 6 at 3.02 Å) and 4 Pd at 2.62 Å"}, "lowest_mixture_of_other_formulas": [{"formula": "Li3Pd2Ga2", "space_group": "R-3m", "share_of_atoms": 0.583, "formation_energy_eV_per_atom": -0.579, "structure_is_from": "Alexandria"}, {"formula": "Li3PdGa", "space_group": "R3m", "share_of_atoms": 0.417, "formation_energy_eV_per_atom": -0.43, "structure_is_from": "Alexandria"}], "energy_above_that_mixture_meV_per_atom": -22}, "notes_on_the_results": {"notes": ["The formation energy is relative to bcc Li, fcc Pd (ferromagnetic in r²SCAN, unlike the real metal; the moments lower it by about 10 meV per atom) and α-Ga.", "Learned potentials relaxed some other structures of this formula and put them higher, and DFT didn't calculate them. The nearest is in space group Fm-3m, and is estimated to lie about 140 meV per atom higher.", "The relaxed crystal is itself among the listed phases, one from the Materials Project, and the Materials Project or the COD lists a sample in its space group.", "No lower state came from starting with parallel or opposed spins."]}, "run_times": {"relaxation_and_ground_state": ["r²SCAN single point, 6 runs: from 5 s (4 atoms, 8×8×8 k-mesh, light settings) to 9 s (8 atoms, 256 k-points, spin-polarised, light settings) on 4 vCPUs (AMD EPYC), summing to 41 s.", "r²SCAN relaxation, 2 runs (4 atoms): 5 s (9×9×9 k-mesh, 2 steps) and 13 s (16×16×16 k-mesh, 4 steps) on 4 vCPUs (AMD EPYC).", "r²SCAN single point with band energies (4 atoms, 9×9×9 k-mesh, bands at 132 k-points): 7 s on 4 vCPUs (AMD EPYC).", "Together these used 4.4 vCPU-minutes."]}}